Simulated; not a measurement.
{"formula": "Nb3Se5Cl7", "space_group": "P2_1/m", "property": "relaxed structure and ground state", "method": {"name": "MS2", "program": "VASP 6.6.1", "in_general": "The crystal is relaxed with density functional theory in VASP, a plane-wave PAW code, using MS2, a meta-GGA functional, with spin. DFT starts from a learned potential's guess (PET-MAD or PET-OMat) where that lies near the starting structure, and from the starting structure too where the guess goes far. A few collinear magnetic orders are tried wherever a moment survives, and the relaxation keeps the starting symmetry unless such an order lowers it. All this is at 0 K, for perfectly ordered crystals, without zero-point energy, spin–orbit coupling, a Hubbard U or long-range dispersion forces. VASP gives the energies, forces and stresses, and our own optimiser moves the atoms and the cell, with the stress corrected for the finite cutoff. In our tests, runs on one structure settled in states up to 0.17 eV per atom apart, and volumes were up to 8% too small."}, "structure": {"cell": {"a": 8.387, "b": 12.674, "c": 8.391, "beta": 110.27}, "sites": [["Nb", "2e", 0.1019, 0.25, 0.0203], ["Nb", "4f", 0.4739, 0.1097, 0.4406], ["Se", "2e", 0.0721, 0.25, 0.7409], ["Se", "4f", 0.2305, 0.5312, 0.3761], ["Se", "4f", 0.3411, 0.0261, 0.6529], ["Cl", "2e", 0.2276, 0.25, 0.3745], ["Cl", "2e", 0.56, 0.25, 0.679], ["Cl", "2e", 0.6489, 0.25, 0.3552], ["Cl", "4f", 0.0829, 0.6184, 0.9603], ["Cl", "4f", 0.3394, 0.117, 0.1065]], "relaxed_in": "MS2", "starting_structure": "a measured one from the Crystallography Open Database", "before_relaxation": {"space_group": "P2_1/m", "cell": {"a": 7.599, "b": 12.675, "c": 8.051, "beta": 106.27}, "sites": [["Nb", "2e", 0.0939, 0.25, 0.0223], ["Nb", "4f", 0.4767, 0.11, 0.4392], ["Se", "2e", 0.0697, 0.25, 0.7369], ["Se", "4f", 0.213, 0.5303, 0.3756], ["Se", "4f", 0.315, 0.0265, 0.657], ["Cl", "2e", 0.2108, 0.25, 0.375], ["Cl", "2e", 0.5545, 0.25, 0.6819], ["Cl", "2e", 0.6762, 0.25, 0.3532], ["Cl", "4f", 0.1094, 0.6164, 0.9596], ["Cl", "4f", 0.354, 0.1182, 0.0983]]}}, "values": {"volume_Å3_per_atom": 27.89, "density_g_per_cm3": 3.66, "formation_energy_eV_per_atom": -1.084, "band_gap_eV": 1.33, "least_direct_gap_eV": 1.34, "magnetic_order": "none"}, "measured": ["Measured at an unlisted temperature: a = 7.599 Å, b = 12.675 Å, c = 8.051 Å and β = 106.27° (Rijnsdorp and Jellinek, Journal of Solid State Chemistry 28, 149, 1979; COD 1525157). The relaxed volume is 12.4% larger. In the measured cell, the relaxed fractional coordinates put every atom within 0.22 Å of its measured place."], "notes_on_the_results": {"notes": ["Relaxed Nb₃Se₅Cl₇: space group P2_1/m, 30 atoms in the primitive cell, 27.89 Å³ per atom, 3.66 g/cm³", "Neighbours: Nb1 has 1 Se at 2.27 Å and 5 Cl (2 at 2.32, 2 at 2.52 and 1 at 2.79 Å) [NbSeCl₅ octahedron, uneven bonds, angles 74 to 104°]. Nb2 has 4 Cl (1 at 2.56, 1 at 2.59 and 2 at 2.64 Å), 4 Se (1 at 2.61, 2 at 2.62 and 1 at 2.63 Å) and 1 Nb at 2.93 Å. Se1 has 1 Nb at 2.27 Å. Se2 and Se3 have 1 Se at 2.30 Å and 2 Nb at 2.61 to 2.63 Å. Cl1 has 3 Nb (2 at 2.64 and 1 at 2.79 Å). Cl2, Cl3 and Cl5 have 2 Nb at 2.52 to 2.64 Å (87 to 109° apart). Cl4 has 1 Nb at 2.32 Å.", "The strongest bonds, judged by their lengths, form chains, and the shortest contact between those is Se–Cl at 3.45 Å.", "Formation energy: −1.084 eV per atom, from bcc Nb (space group Im-3m), trigonal Se (space group P3_121) and Cl₂ molecules.", "Magnetism: no moments survive from a start with parallel spins.", "Band gap (MS2): 1.33 eV, indirect, from the zone-boundary point k = (0.5, 0, 0) to the zone-boundary point k = (0, 0, 0.5). The least direct gap is 1.34 eV, at the zone-boundary point k = (0.5, 0, 0). Here k is in the reciprocal axes of the conventional cell."]}, "run_times": {"this_calculation": ["VASP, MS2 single point (30 atoms, 8 k-points, spin-polarised, light settings): 5.9 min on 16 vCPUs (AMD EPYC).", "The learned potential PET-OMat, finite-difference Hessian to precondition DFT's relaxation, 2 runs (30 atoms): 10 to 15 s each on 4 vCPUs.", "VASP, MS2 relaxation, 2 runs (30 atoms): 17 min (32 k-points, 3 steps) and 29 min (8 k-points, 10 steps) on 16 vCPUs.", "VASP, MS2 single point with band energies (30 atoms, 12 k-points, bands at 84 k-points): 30 min on 16 vCPUs (Intel Xeon).", "Together these used 22 vCPU-hours."]}}